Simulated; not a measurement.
{"formula": "Ti5VC3", "space_group": "C2/m", "property": "surface energy and work function", "of": {"face": "(0 0 1)", "terminations": ["C, with Ti at 0.95 Å, Ti2C at 1.14 Å and V at 1.40 Å beneath it as cut", "Ti, with Ti2C at 0.20 Å and V at 0.46 Å beneath it as cut"]}, "method": {"name": "r²SCAN on a slab", "program": "dft", "known_error": "In our r²SCAN tests, work functions were 0.2 eV too low on average and up to 0.7 (37 faces of 16 crystals), and five elements' mean surface energies within 21% of measurement; compounds' are untested."}, "notes": ["The surface stress is rough: in our test on one face of a metal, it went from 0.8 to 1.9 N/m with the mesh and the thickness.", "The cut breaks 27.2 Ti–Ti (2.78 to 3.49 Å), 18.1 Ti–V (2.96 to 3.17 Å), 12.1 Ti–C (2.10 to 2.12 Å) and 3.0 V–C (2.07 Å) bonds per nm², for the two new faces together.", "The slab's two sides differ, so its energy and stress are their means, and any pair of numbers is in the order of the terminations.", "The slab is bare and stoichiometric. A learned potential (PET-OMat) chose its cut and starting positions, from which r²SCAN relaxed it, with its middle held. A reconstruction may have been missed, and no other thickness was tried."], "structure": {"cell": {"a": 9.318, "b": 7.111, "c": 7.593, "beta": 114.23}, "sites": [["Ti", "4g", 0, 0.2978, 0], ["Ti", "4i", 0.232, 0, 0.0309], ["Ti", "4i", 0.4369, 0, 0.6369], ["Ti", "8j", 0.1684, 0.2022, 0.6648], ["V", "4i", 0.0955, 0, 0.2973], ["C", "2a", 0, 0, 0], ["C", "2c", 0, 0, 0.5], ["C", "4i", 0.3264, 0, 0.334], ["C", "4i", 0.3336, 0, 0.8327]], "relaxed_in": "r²SCAN", "starting_structure": "a calculated one from the Alexandria database", "slab": {"atoms": 36, "thickness_A": 13.8, "surface_cell": {"a": 5.86, "b": 5.86, "gamma": 105.3}}}, "values": {"mean_surface_energy_J_per_m2": 2.74, "work_function_eV": [4.27, 4.17], "mean_tensile_surface_stress_averaged_over_directions_N_per_m": 1.0, "outer_atoms_move_out_from_slab_middle_A": [{"C": -0.38}, {"Ti": -0.02}]}, "ground_state": {"method": "r²SCAN", "program": "dft", "energy_above_hull_meV_per_atom": 58, "magnetic_order": "none"}, "notes_on_the_results": {"notes": ["Another cut of this face gives 2.73 J/m²."]}, "run_times": {"this_property": ["The learned potential PET-OMat, first guess at the structure, which DFT may not use (18 atoms): 9 s on 4 vCPUs (AMD EPYC).", "The learned potential PET-OMat, screening and relaxations of candidate slabs, 4 runs: from 82 s (at most 112 atoms, 1 face) to 15 min (at most 112 atoms, 13 faces) on 16 vCPUs, summing to 21 min.", "r²SCAN relaxation in a fixed cell, 4 runs (cell with vacuum): from 37 s (36 atoms, 49 k-points, 5 steps) to 3.3 min (72 atoms, 28 k-points, 6 steps) on 16 vCPUs, summing to 6.9 min.", "r²SCAN single point, 8 runs: from 43 s (18 atoms, 912 k-points) to 2.7 min (72 atoms, 50 k-points, cell with vacuum) on 16 vCPUs, summing to 12 min.", "Together these used 11 vCPU-hours.", "These runs were for 4 cuts of its faces together."]}}